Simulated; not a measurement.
{"material": "LuPtGa", "space_group": "Pnma (62)", "method": "Plane-wave PAW DFT in our DFT code, on a perfect, fully ordered crystal, which may really be disordered, or stable only at another pressure or temperature. The main method, r²SCAN, relaxed it at 0 K within its space group, and searched its primitive cell for a lower electronic or magnetic state. Its Fermi surface is in r²SCAN, PBEsol, LAK (the meta-GGA of Lebeda, Aschebrock and Kümmel), HSE06 and r²SCAN with spin–orbit coupling, all from that structure and any moments, with no further search. Spin–orbit coupling is left out unless it's named. The interpolated bands were cut into sheets at a row of energies, for a thermal mean at 295 K, and Chambers's formula was summed over the electrons' semiclassical orbits on them, without magnetic breakdown. Except in any section on phonons, the scattering isn't calculated. Every state is assumed to have either the same mean free path λ or the same relaxation time, whose size then cancels from the weak-field Hall coefficient. In r²SCAN, PBEsol, LAK, HSE06 and r²SCAN with spin–orbit coupling the sheets are the program's coarser ones, since the run with the usual ones failed. The Hall tensors for assumed scattering in r²SCAN, PBEsol, LAK, HSE06 and r²SCAN with spin–orbit coupling, at 295 K, and any bands' parts of them, come instead from further runs, in which our own code summed the weak-field limit of Chambers's formula over the sheets' triangles, with no orbits. Those sheets were cut at the usual accuracy, though in r²SCAN, HSE06 and r²SCAN with spin–orbit coupling without the program's optional refinement.", "definitions": "The Hall tensor R is that of E = (R B) × J, and is negative for electrons. Its mean is a third of its trace. The Hall density is 1/|eR|, from that mean, and counts the carriers only for a single round pocket. ρλ is the resistivity times an equal path, and its mean is that of the mean conductivity. The Hall mobility is the size of the mean R over the mean resistivity, so in an anisotropic metal it mixes directions. It's left out where the anisotropy is extreme, or puts it above the mobility for every choice of axes. The ballistic conductance is per area of the named plane. x lies along a, y in the plane of a and b, and z at right angles to both.", "tests": "Our tests, as shares of a Hall tensor's largest component (or of 0.5e-10 m³/C, if that is more), for assumed scattering: in the main method, finer meshes and sheets moved about 4,000 metals' tensors at 0 K by a median 0.3%, about one in 100 by over 10%, and the worst by 56%. Our own sum over the triangles stands in for the orbits where the usual sheets failed, where ρλ differs over tenfold between directions, or where the tensors at 0 and 295 K lie very far apart. In PBEsol, VASP with BoltzTraP2 repeated 131 cells of up to 8 atoms within a median 2.5% for equal paths and 5% for equal times, though a tenth were over about 20% off, and the worst 73%. The finer settings moved the mean transverse magnetoresistance at 100 T nm by a median 0.3% of itself and up to 20%, where it's over 0.001%. HSE06's k-mesh is twice as coarse as the others', and neither it nor the phonons' meshes were tested.", "lab_check": "Our Hall coefficients missed their lab check, which was fixed beforehand for equal paths. In 15 nonmagnetic compounds at room temperature, two of them silicides and none an aluminide, the main method's differed from the measured ones by a median 59%, with one sign wrong, and 5 of 14 elements' signs were wrong too. For equal times the compounds' differed by 57%, with no sign wrong. With the phonons' own scattering they differed by 39%, with no sign wrong, in the 14 that gave a value. Most of the measurements are of films or were read off figures, and three doubtful ones were left out. Other studies of three of our worst misses, which we looked for only afterwards, differ from those used by up to tenfold and lie nearer to ours, so these figures may overstate our errors up to twofold.", "series": ["Crystals in Pnma with 4 Ga, 4 Pt and 4 X in the primitive cell: Hall coefficients", "Crystals in Pnma with 4 Ga, 4 Lu and 4 X in the primitive cell: Hall coefficients", "Crystals in Pnma with 4 Lu, 4 Pt and 4 X in the primitive cell: Hall coefficients"], "doubts": ["Some of these results are doubtful; see the notes after them."], "with_the_phonons'_scattering": "Its phonons weren't calculated, so its stability is unchecked too.", "Hall_coefficient_at_295_K_for_assumed_scattering_1e-10_m3_C": {"r²SCAN": {"equal_mean_free_paths": {"field along a": 2.62, "field along b": -0.066, "field along c": -0.72, "mean": 0.613}, "equal_relaxation_times": {"field along a": 4.64, "field along b": 2.0, "field along c": 0.734, "mean": 2.46}}, "PBEsol": {"equal_mean_free_paths": {"field along a": 1.95, "field along b": -0.086, "field along c": -0.714, "mean": 0.384}, "equal_relaxation_times": {"field along a": 4.06, "field along b": 2.15, "field along c": 0.809, "mean": 2.34}}, "LAK": {"equal_mean_free_paths": {"field along a": 3.02, "field along b": -0.04, "field along c": -0.717, "mean": 0.755}, "equal_relaxation_times": {"field along a": 5.13, "field along b": 1.86, "field along c": 0.749, "mean": 2.58}}, "HSE06": {"equal_mean_free_paths": {"field along a": 3.1, "field along b": 0.082, "field along c": -0.673, "mean": 0.837}, "equal_relaxation_times": {"field along a": 5.15, "field along b": 2.44, "field along c": 1.02, "mean": 2.87}}, "r²SCAN with spin–orbit coupling": {"equal_mean_free_paths": {"field along a": 2.4, "field along b": -0.445, "field along c": -0.567, "mean": 0.462}, "equal_relaxation_times": {"field along a": 4.85, "field along b": 2.4, "field along c": 0.744, "mean": 2.66}}}, "its_mean_for_equal_paths": {"sign": "All 5 methods with a value have it positive, though they share that assumption.", "range_across_methods_1e-10_m3_C": 0.453, "as_percent_of_their_mean_size": 74.0}, "from_that_mean": {"r²SCAN": {"sign": "as of holes", "Hall_density_1e22_per_cm3": 10.2, "Hall_density_per_atom": 1.89, "Hall_mobility_for_each_nm_of_path_cm2_V_s": 0.43}, "PBEsol": {"sign": "as of holes", "Hall_density_1e22_per_cm3": 16.3, "Hall_density_per_atom": 3.01, "Hall_mobility_for_each_nm_of_path_cm2_V_s": 0.272}, "LAK": {"sign": "as of holes", "Hall_density_1e22_per_cm3": 8.27, "Hall_density_per_atom": 1.53, "Hall_mobility_for_each_nm_of_path_cm2_V_s": 0.524}, "HSE06": {"sign": "as of holes", "Hall_density_1e22_per_cm3": 7.45, "Hall_density_per_atom": 1.38, "Hall_mobility_for_each_nm_of_path_cm2_V_s": 0.573}, "r²SCAN with spin–orbit coupling": {"sign": "as of holes", "Hall_density_1e22_per_cm3": 13.5, "Hall_density_per_atom": 2.51, "Hall_mobility_for_each_nm_of_path_cm2_V_s": 0.293}}, "by_band_in_r²SCAN_for_equal_paths": {"about": "The bands near the Fermi level, upwards in energy, but for those with next to no part. Two that a screw axis sticks together on a face of the zone count as one.", "bands": [{"percent_of_the_conductivity": 9.2, "part_of_the_mean_Hall_coefficient_1e-10_m3_C": 1.14}, {"percent_of_the_conductivity": 45.9, "part_of_the_mean_Hall_coefficient_1e-10_m3_C": 1.83}, {"percent_of_the_conductivity": 37.6, "part_of_the_mean_Hall_coefficient_1e-10_m3_C": -1.22}, {"percent_of_the_conductivity": 7.2, "part_of_the_mean_Hall_coefficient_1e-10_m3_C": -1.15}]}, "magnetoresistance": {"about": "The rise of the resistivity in a field, in % and to no finer than 0.001, for equal paths. It depends only on the field times the path. A mean is over fields and currents along x, y and z. These values have no lab check.", "transverse_mean": {"r²SCAN": {"100 T nm": 2.4, "1000 T nm": 50.0}, "PBEsol": {"100 T nm": 2.4, "1000 T nm": 51.0}, "LAK": {"100 T nm": 2.4, "1000 T nm": 50.0}, "HSE06": {"100 T nm": 2.4, "1000 T nm": 50.0}, "r²SCAN with spin–orbit coupling": {"100 T nm": 2.3, "1000 T nm": 54.0}}, "longitudinal_mean": {"r²SCAN": {"100 T nm": 1.1, "1000 T nm": 18.0}, "PBEsol": {"100 T nm": 1.1, "1000 T nm": 18.0}, "LAK": {"100 T nm": 1.1, "1000 T nm": 18.0}, "HSE06": {"100 T nm": 1.1, "1000 T nm": 18.0}, "r²SCAN with spin–orbit coupling": {"100 T nm": 0.74, "1000 T nm": 13.0}}, "in_r²SCAN_at_100_T_nm": {"field along x": {"current along x": 0.64, "current along y": 1.4, "current along z": 3.6}, "field along y": {"current along x": 1.7, "current along y": 0.9, "current along z": 2.6}, "field along z": {"current along x": 2.4, "current along y": 2.5, "current along z": 1.7}}}, "Fermi_surface": {"r²SCAN": {"rho_lambda_1e-16_ohm_m2": {"along a": 10.9, "along b": 13.5, "along c": 22.4, "mean": 14.3}, "mean_speed_1e5_m_s": 6.02, "ballistic_conductance_1e15_S_m2": {"(001)": 0.39, "(100)": 0.594, "(010)": 0.529, "(110)": 0.576, "(101)": 0.544, "(011)": 0.503, "(111)": 0.546}}, "PBEsol": {"rho_lambda_1e-16_ohm_m2": {"along a": 10.7, "along b": 13.2, "along c": 22.5, "mean": 14.1}, "mean_speed_1e5_m_s": 5.73, "ballistic_conductance_1e15_S_m2": {"(001)": 0.394, "(100)": 0.603, "(010)": 0.54, "(110)": 0.585, "(101)": 0.548, "(011)": 0.51, "(111)": 0.553}}, "LAK": {"rho_lambda_1e-16_ohm_m2": {"along a": 11.0, "along b": 13.7, "along c": 22.7, "mean": 14.4}, "mean_speed_1e5_m_s": 6.13, "ballistic_conductance_1e15_S_m2": {"(001)": 0.383, "(100)": 0.587, "(010)": 0.523, "(110)": 0.57, "(101)": 0.54, "(011)": 0.497, "(111)": 0.54}}, "HSE06": {"rho_lambda_1e-16_ohm_m2": {"along a": 11.1, "along b": 14.0, "along c": 22.9, "mean": 14.6}, "mean_speed_1e5_m_s": 6.89, "ballistic_conductance_1e15_S_m2": {"(001)": 0.379, "(100)": 0.581, "(010)": 0.511, "(110)": 0.561, "(101)": 0.535, "(011)": 0.487, "(111)": 0.532}}, "r²SCAN with spin–orbit coupling": {"rho_lambda_1e-16_ohm_m2": {"along a": 11.6, "along b": 14.4, "along c": 29.1, "mean": 15.8}, "mean_speed_1e5_m_s": 5.54, "ballistic_conductance_1e15_S_m2": {"(001)": 0.312, "(100)": 0.547, "(010)": 0.494, "(110)": 0.531, "(101)": 0.492, "(011)": 0.459, "(111)": 0.499}}}, "at_0_K": {"Hall_coefficient_1e-10_m3_C": {"r²SCAN": {"equal_mean_free_paths": {"field along a": 2.4, "field along b": 0.046, "field along c": -0.551, "mean": 0.631}, "equal_relaxation_times": {"field along a": 4.67, "field along b": 2.18, "field along c": 0.766, "mean": 2.54}}}, "largest_change_of_a_component_with_finer_meshes_and_sheets_in_r²SCAN": {"equal_mean_free_paths": {"1e-10_m3_C": 0.006, "percent_of_the_largest_component": 0.3}, "equal_relaxation_times": {"1e-10_m3_C": 0.003, "percent_of_the_largest_component": 0.1}}}, "copper_calculated_likewise": {"Hall_coefficient_at_295_K_1e-10_m3_C": {"with_the_phonons'_scattering": {"r²SCAN": -0.399, "PBEsol": -0.389, "RPBE": -0.477}, "equal_mean_free_paths": {"r²SCAN": -0.357, "PBEsol": -0.358, "LAK": -0.35, "HSE06": -0.375}, "equal_relaxation_times": {"r²SCAN": -0.452, "PBEsol": -0.453, "LAK": -0.444, "HSE06": -0.472}}, "transverse_magnetoresistance_at_100_T_nm_percent": {"r²SCAN": 0.027, "PBEsol": 0.027, "LAK": 0.027, "HSE06": 0.028}}, "structure_in_r²SCAN": {"conventional_cell": {"lengths_A": [6.7186, 4.3715, 7.5765], "angles_deg": [90.0, 90.0, 90.0]}, "primitive_vectors_A": [[6.7186, 0.0, 0.0], [0.0, 4.3715, 0.0], [0.0, 0.0, 7.5765]], "fractional_sites": [["Lu", 0.0123, 0.25, 0.2006], ["Lu", 0.4877, 0.75, 0.7006], ["Lu", 0.9877, 0.75, 0.7994], ["Lu", 0.5123, 0.25, 0.2994], ["Pt", 0.2746, 0.25, 0.9035], ["Pt", 0.2254, 0.75, 0.4035], ["Pt", 0.7254, 0.75, 0.0965], ["Pt", 0.7746, 0.25, 0.5965], ["Ga", 0.1763, 0.25, 0.5763], ["Ga", 0.3237, 0.75, 0.0763], ["Ga", 0.8237, 0.75, 0.4237], ["Ga", 0.6763, 0.25, 0.9237]]}, "notes_on_the_results": {"doubts": ["In HSE06 the program warned of a possible lower state, with a gap or unpaired spins, though true metals can get that warning too. None was searched for.", "For a field along at least one axis, the Hall coefficient's sign depends on the scattering.", "In r²SCAN its bands' parts of the mean Hall coefficient for equal paths nearly cancel, so unequal scattering could change even its sign.", "In r²SCAN its ρλ differs 2.1-fold between directions, so a polycrystal's Hall coefficient can lie far from this mean."]}, "run_times": ["r²SCAN relaxation of the crystal, with a search for lower electronic states, in our DFT code (12 atoms): 581 s on 32 vCPUs (Intel Xeon).", "r²SCAN Fermi sheets at 295 K, with their orbits in a magnetic field, in our DFT code, in which at least one calculation stopped for want of memory: 222 s on 16 vCPUs (Intel Xeon).", "r²SCAN Fermi sheets at 295 K, with their orbits in a magnetic field, in our DFT code (12 atoms): 203 s on 16 vCPUs (Intel Xeon).", "r²SCAN Fermi sheets at 0 K, with their orbits in a magnetic field, in our DFT code, 2 runs (12 atoms): 52 to 218 s each on 16 vCPUs (AMD EPYC).", "PBEsol Fermi sheets at 295 K, with their orbits in a magnetic field, in our DFT code, in which at least one calculation stopped for want of memory: 171 s on 16 vCPUs (AMD EPYC).", "PBEsol Fermi sheets at 295 K, with their orbits in a magnetic field, in our DFT code (12 atoms): 53 s on 16 vCPUs (AMD EPYC).", "LAK Fermi sheets at 295 K, with their orbits in a magnetic field, in our DFT code, in which at least one calculation stopped for want of memory: 167 s on 16 vCPUs (AMD EPYC).", "LAK Fermi sheets at 295 K, with their orbits in a magnetic field, in our DFT code (12 atoms): 173 s on 16 vCPUs (Intel Xeon).", "HSE06 Fermi sheets at 295 K, with their orbits in a magnetic field, in our DFT code, in which at least one calculation stopped for want of memory: 373 s on 16 vCPUs (AMD EPYC).", "HSE06 Fermi sheets at 295 K, with their orbits in a magnetic field, in our DFT code (12 atoms): 91 s on 16 vCPUs (AMD EPYC).", "r²SCAN with spin–orbit coupling Fermi sheets at 295 K, with their orbits in a magnetic field, in our DFT code, in which at least one calculation stopped for want of memory: 830 s on 16 vCPUs (Intel Xeon).", "r²SCAN with spin–orbit coupling Fermi sheets at 295 K, with their orbits in a magnetic field, in our DFT code (12 atoms): 407 s on 16 vCPUs (Intel Xeon).", "r²SCAN Fermi sheets at 295 K, for the sum over their triangles, in our DFT code (12 atoms): 70 s on 16 vCPUs (Intel Xeon).", "PBEsol Fermi sheets at 295 K, for the sum over their triangles, in our DFT code, 2 runs (12 atoms): 71 to 640 s each on 16 vCPUs (Intel Xeon).", "LAK Fermi sheets at 295 K, for the sum over their triangles, in our DFT code, 2 runs (12 atoms): 137 to 372 s each on 16 vCPUs (AMD EPYC, Intel Xeon).", "HSE06 Fermi sheets at 295 K, for the sum over their triangles, in our DFT code (12 atoms): 159 s on 16 vCPUs (Intel Xeon).", "r²SCAN with spin–orbit coupling Fermi sheets at 295 K, for the sum over their triangles, in our DFT code (12 atoms): 388 s on 16 vCPUs (Intel Xeon)."]}